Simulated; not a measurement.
{"formula": "Y4Zr3O12", "space_group": "P1", "property": "lattice thermal conductivity", "of": {"temperature_K": 300}, "method": {"name": "the phonons' Boltzmann equation with three-phonon, four-phonon and isotope scattering, and wave-like tunnelling between branches, on forces from r²SCAN", "program": "The DFT code, phono3py 4.13 and FourPhonon 1.3, with our own scripts for the force constants", "known_error": "In our test of r²SCAN near 300 K on 44 crystals that are bonded in three dimensions, it lay typically 13% above single crystals' measured values and 50% above polycrystals', and one in ten was off by a factor of 2."}, "notes": ["The crystal is taken as perfectly ordered, and any mixing of its elements on one kind of site, as in a solid solution, would usually lower the conductivity, and greatly if their masses differ widely.", "The conductivity is a mean over directions, for the perfect lattice as it is at 0 K, whether or not that survives to this temperature.", "The force constants were fitted to the forces in 296 randomly displaced supercells, with Born charges found by perturbation theory with r²SCAN.", "The strongest bonds set the cubic forces' share, which says little of a loosely held atom.", "The carriers' medians are weighted by the heat that each mode carries, and that of the free path needn't be the product of the other two. These medians follow whichever modes still carry the heat, so more scattering can raise them.", "Branches are counted from the lowest at each wavevector.", "The phonons' mesh has 343 wavevectors, and a listed mode's share of the heat is that of all its equivalent wavevectors together. The modes nearest Γ also stand for the longer waves that the mesh misses, so their shares, and those of the lowest frequencies, depend on the mesh.", "Tunnelling between branches is in the conductivity, and is left out of the shares of the heat and of the medians.", "An element's sites are numbered in the order in which the structure lists them.", "Wavevectors q are in the reciprocal axes of the conventional cell.", "The remaining notes are on the crystal's structure and ground state.", "The gap in r²SCAN is typically 20 to 30% too narrow, by our tests."], "caution": "The crystal's structure or ground state is in some doubt; see the notes after the results.", "structure": {"cell": {"a": 6.373, "b": 6.394, "c": 6.392, "alpha": 98.85, "beta": 99.26, "gamma": 99.69}, "sites": [["Y", "1a", 0, 0, 0], ["Y", "1a", 0.0912, 0.2527, 0.5551], ["Y", "1a", 0.3928, 0.7812, 0.7246], ["Y", "1a", 0.5581, 0.0796, 0.2558], ["Zr", "1a", 0.3122, 0.5295, 0.1651], ["Zr", "1a", 0.7021, 0.3934, 0.8627], ["Zr", "1a", 0.8401, 0.7004, 0.4696], ["O", "1a", 0.0188, 0.3544, 0.954], ["O", "1a", 0.106, 0.9509, 0.679], ["O", "1a", 0.1141, 0.5733, 0.4223], ["O", "1a", 0.2724, 0.2283, 0.2738], ["O", "1a", 0.2769, 0.8077, 0.0493], ["O", "1a", 0.3815, 0.4461, 0.8044], ["O", "1a", 0.5209, 0.783, 0.4239], ["O", "1a", 0.6262, 0.0795, 0.9188], ["O", "1a", 0.6447, 0.4837, 0.1815], ["O", "1a", 0.7534, 0.3165, 0.5493], ["O", "1a", 0.7715, 0.7043, 0.7838], ["O", "1a", 0.8764, 0.9546, 0.2981]], "relaxed_in": "r²SCAN", "starting_structure": "a calculated one from the Materials Project"}, "values": {"conductivity_W_per_m_K": 3.2, "conductivity_by_axis_W_per_m_K": {"a": 3.5, "b": 2.9, "c": 3.0}, "principal_conductivities_W_per_m_K": [2.7, 3.1, 3.8], "isotopically_pure_conductivity_W_per_m_K": 3.2, "conductivity_in_100_nm_grains_W_per_m_K": 2.4, "conductivity_by_axis_within_one_100_nm_grain_W_per_m_K": {"a": 2.5, "b": 2.2, "c": 2.3}, "frequency_below_which_heat_is_carried_in_100_nm_grains_cm-1": {"50%": 71, "90%": 222}, "percent_of_heat_by_the_lowest_three_branches_in_100_nm_grains": 72, "lattice_thermal_diffusivity_mm2_per_s": 1.3, "isochoric_heat_capacity_MJ_per_m3_K": 2.48, "heat_carriers": {"median_free_path_nm": 31, "median_speed_km_per_s": 3.9, "median_lifetime_ps": 6.4, "percent_of_heat_capacity_that_carries_half_the_heat": 0.35}, "frequency_below_which_heat_is_carried_cm-1": {"50%": 60, "90%": 179}, "percent_of_heat_by_frequency_cm-1": {"0 to 50": 36, "50 to 100": 43, "100 to 150": 7, "150 to 200": 6, "200 to 250": 2, "250 to 300": 1, "over 300": 5}, "percent_of_heat_by_branch": {"1": 20, "2": 41, "3": 20, "4": 1, "5": 1, "6": 1, "7 to 57": 16}, "modes_that_carry_the_most_heat": [{"branch": 3, "at": "q = (1/7, 0, 0)", "equivalent_wavevectors": 2, "frequency_cm-1": 57, "speed_km_per_s": 7.1, "lifetime_ps": 15, "percent_of_heat": 5.2}, {"branch": 2, "at": "q = (0, 1/7, 0)", "equivalent_wavevectors": 2, "frequency_cm-1": 31, "speed_km_per_s": 4.0, "lifetime_ps": 45, "percent_of_heat": 4.9}, {"branch": 2, "at": "q = (1/7, 0, 0)", "equivalent_wavevectors": 2, "frequency_cm-1": 32, "speed_km_per_s": 4.0, "lifetime_ps": 37, "percent_of_heat": 4.1}, {"branch": 1, "at": "q = (0, 0, 1/7)", "equivalent_wavevectors": 2, "frequency_cm-1": 30, "speed_km_per_s": 4.0, "lifetime_ps": 33, "percent_of_heat": 3.8}, {"branch": 2, "at": "q = (1/7, −1/7, 0)", "equivalent_wavevectors": 2, "frequency_cm-1": 40, "speed_km_per_s": 3.9, "lifetime_ps": 31, "percent_of_heat": 3.2}, {"branch": 1, "at": "q = (1/7, 0, 0)", "equivalent_wavevectors": 2, "frequency_cm-1": 30, "speed_km_per_s": 4.0, "lifetime_ps": 28, "percent_of_heat": 3.0}, {"branch": 2, "at": "q = (0, 1/7, −1/7)", "equivalent_wavevectors": 2, "frequency_cm-1": 39, "speed_km_per_s": 3.9, "lifetime_ps": 29, "percent_of_heat": 2.9}, {"branch": 2, "at": "q = (1/7, 0, −1/7)", "equivalent_wavevectors": 2, "frequency_cm-1": 39, "speed_km_per_s": 3.9, "lifetime_ps": 24, "percent_of_heat": 2.5}], "heat_capacity_weighted_anharmonic_linewidth_percent_of_frequency": 3.1, "cubic_forces_at_classical_thermal_displacements_percent_of_harmonic": 13, "four_phonon_percent_of_heat_carrying_phonons_scattering": 11, "tunnelling_percent_of_conductivity": 21}, "ground_state": {"method": "r²SCAN", "program": "dft", "energy_above_hull_meV_per_atom": 7, "magnetic_order": "none"}, "notes_on_the_results": {"notes": ["The direction of the lowest principal value lies 36° from b.", "The conductivity would be 11% higher without four-phonon scattering, and unchanged in the relaxation-time approximation.", "Our own correction for the longest sound waves, which phono3py's mesh samples poorly, gives 16% of the conductivity.", "The grains' walls are taken to scatter every phonon. The conductivity in grains includes 0.67 W/(m K) of tunnelling, which was calculated again with the walls' scattering added to the modes' widths. The values by axis within one grain include tunnelling.", "Tunnelling isn't calculated again for the mean values without four-phonon scattering and with one isotope of each element, but is held at 0.67 W/(m K).", "By the fitted force constants, the lowest optical mode at Γ is 108 cm⁻¹, with 45% of its kinetic energy on Zr (22% on Zr1 and 20% on Zr3), 32% on Y (16% on Y2 and 14% on Y4) and 23% on O (12% on O10); and the lowest mode of the waves that double the cell, at q = (1/2, 1/2, 0), is 65 cm⁻¹, with 43% of its kinetic energy on Y (20% on Y4 and 14% on Y2), 28% on Zr (19% on Zr3) and 28% on O. A mode can be low because its atoms are heavy, so these shares needn't show which atom is held most loosely.", "A separate calculation of its harmonic spectrum, by frozen waves, found no imaginary mode at its own wavevectors.", "The remaining notes are on the crystal's structure and ground state.", "The crystal lies 7 meV per atom above another structure of this formula, one from the Materials Project in space group P-1."]}, "run_times": {"this_property": ["Drawing of randomly displaced supercells: 8 s on 4 vCPUs (AMD EPYC).", "r²SCAN single point, 192 runs: from 5 s (57 atoms, 2×2×2 k-mesh) to 38 s (95 atoms, 4 k-points) on 16 vCPUs, summing to 34 min.", "r²SCAN single point, 108 runs: from 12 s (57 atoms, 4 k-points) to 22 s (95 atoms, 2 k-points) on 4 vCPUs, summing to 28 min.", "r²SCAN DFPT permittivity and Born charges with their ground state (19 atoms, 48 k-points, further k-points of its own for the field's response): 31 s on 16 vCPUs (Intel Xeon).", "phono3py and FourPhonon, phonon Boltzmann transport with three-phonon scattering and randomly sampled four-phonon processes, after a fit of force constants to given forces (19 atoms, 343 three-phonon q-points): 42 min on 32 vCPUs (AMD EPYC).", "Together these used 33 vCPU-hours."]}}